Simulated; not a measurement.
{"formula": "Ce3NiPt2In3", "space_group": "P-62m", "property": "magnetic ground state among collinear orders", "method": {"name": "r²SCAN", "program": "dft", "known_error": "On compounds of Ce, Yb and the actinides in our tests, it told rightly whether a magnet has a net moment or is an antiferromagnet in 29 of 41, and gave moments to 30 of 43 that have no magnetic order. Its competing phases and elements may have used any of our builds. Put on one zero, their energies agreed within 0.13 meV per atom in nine of ten, but about one magnetic run in fifty ended in another state."}, "notes": ["The moments are spins alone, and a site's is that within a sphere whose radius is about 0.4 of its atom's shortest bond.", "The values with spin–orbit coupling rest on a further run, with no atom moved and the spins started along c. All the others leave it out. A small change in Ce's spin doesn't show that the coupling matters little.", "The polarisation is averaged over about 0.1 eV.", "r²SCAN leaves the 4f electron of trivalent Ce at the Fermi level, which can make an insulator a metal. A partly filled 4f shell has several states in r²SCAN, and a calculation can end in one that is up to 0.1 eV per atom above the lowest.", "r²SCAN can give a metal moments that are too large, or that the real one lacks, and can choose the wrong order.", "The moment on Ce is the spin alone, without the orbital moment, which opposes the spin and is usually larger."], "caution": "Some of these results are doubtful; see the notes after them.", "structure": {"cell": {"a": 7.696, "c": 3.953}, "sites": [["Ce", "3f", 0.4156, 0, 0], ["Ni", "1a", 0, 0, 0], ["Pt", "2d", "1/3", "2/3", 0.5], ["In", "3g", 0.7601, 0, 0.5]], "relaxed_in": "r²SCAN", "starting_structure": "a calculated one from the Open Quantum Materials Database"}, "values": {"magnetic_order": "ferromagnetic", "kind_of_order_is_decided_in_this_method": false, "net_moment_μB_per_formula_unit": 2.79, "magnetisation_T": 0.16, "site_moments_μB": {"Ce": 0.86}, "spin_polarisation_at_fermi_level_percent": 45, "with_spin_orbit": {"sizes_of_spin_moments_μB": {"Ce": 0.83}, "net_spin_moment_μB_per_formula_unit": 2.74}, "without_it_on_the_same_k_points": {"sizes_of_spin_moments_μB": {"Ce": 0.83}, "net_spin_moment_μB_per_formula_unit": 2.77}, "list_of_orders": [{"order": "spins opposed in all of the Ce–Ce pairs at 3.95 Å, 2/3 at 4.01 Å and 2/3 at 5.54 Å", "energy_meV_per_magnetic_atom": -27}, {"order": "spins opposed in none of the Ce–Ce pairs at 3.95 Å, 1/3 at 4.01 Å and 2/3 at 5.54 Å", "energy_meV_per_magnetic_atom": -25}, {"order": "spins opposed in all of the Ce–Ce pairs at 3.95 Å, 2/3 at 4.01 Å and none at 5.54 Å", "energy_meV_per_magnetic_atom": -0.3}, {"order": "parallel spins", "energy_meV_per_magnetic_atom": 0}]}, "ground_state": {"method": "r²SCAN", "program": "dft", "energy_above_hull_meV_per_atom": 0}, "notes_on_the_results": {"notes": ["By their coarse meshes of k-points, the list's energies can be several meV off.", "The magnetic order is undecided, since the states that were compared may fill their orbitals differently. The values are for the one that ends lowest.", "This is the lowest state found from eight collinear starts. The list's distances and energies, per Ce, are from rougher runs with fewer k-points, on the structure relaxed from parallel spins. With the two compared states relaxed and with the full k-points, the best other state lies 9.3 meV per Ce higher. The list leaves out further states, from +8.5 up.", "The rougher runs and the final ones disagree by far more than their k-points explain, so they probably reached different fillings of the orbitals. So the differences from parallel spins in the list aren't couplings of the spins, and the order is in doubt.", "Spin–orbit coupling takes the ground state's density of states at the Fermi level from 1.47 to 1.93 per eV per atom. So large a change may come from a sharp peak, and is then unreliable."]}}